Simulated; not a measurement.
{"property": "capture of carriers at a defect's level", "host": "rutile GeO₂", "formula": "GeO2", "space_group": "P4_2/mnm", "defect": "N on a site of O", "symbol": "N_O", "level": "(+5/+4)", "method": "Every value is calculated by DFT, and not measured, in our plane-wave PAW DFT code. Each is under its method's name: the screened hybrid HSE06; DD-r²SCAN, which is r²SCAN with a share of 1/ε∞ = 0.249 of unscreened exact exchange; the middle-range hybrid HISS; or plain r²SCAN, whose gap is too narrow. The cell has 144 sites, on r²SCAN's lattice, with one mean-value k-point and smooth cutoffs centred on 510 eV (HSE06 and HISS) and 540 eV (DD-r²SCAN and r²SCAN). Each charge's start came from a search of many sites, shapes and spins in r²SCAN and HSE06, on an earlier build. HSE06 relaxed those starts. To find two states that a downhill path joins, one charge's structure is then given the other charge and relaxed. Each method relaxed both states at those spins, and followed each along the line through the minima, with closed shells kept unpolarised. Lower electronic states were searched for at both minima's structures, and not at the other points. The points take a looser SCF tolerance than the default, which moved a test's energy by under 0.2 meV. Where the carrier leaves its orbital on the defect, the difference of the two curves is extended as a straight line. Levels have Kumagai and Oba's correction (Phys. Rev. B 89, 195205), and count from that method's own band edges. The ions beyond the cell are added, as a second vibration that a point charge displaces, to the relaxation energies, Huang–Rhys factors, light, barriers and cross-sections. Cross-sections follow Alkauskas, Yan and Van de Walle (Phys. Rev. B 90, 075202), on each method's anharmonic curves. All take HSE06's electron–phonon coupling with the bands within 26 meV of the edge, uncorrected for the cell's charge, and a point charge's Sommerfeld factor at HSE06's harmonic mean mass. That analysis is by our own code. There is no spin–orbit coupling, dispersion term, vibrational entropy or narrowing of the gap by vibrations.", "lab_check": {"result": "This kind missed most of the marks that were set before it was compared with measurements. Only its levels passed. The figures are HSE06's, mostly for Si, Ge and GaN, and no gate oxide or silicon nitride was checked.", "levels": "Passed in HSE06 and DD-r²SCAN, and missed in the other two. 55 of 57 were found, and missed by 0.13 eV on average (10% of the gap), and by up to 0.67. DD-r²SCAN's missed by 0.13, HISS's by 0.18 and r²SCAN's by 0.28. Differences within a host missed by 0.14 eV, which is 90% of their mean size, though those over 0.2 eV had the right sign in 93% of pairs. The only three in oxides (Ga₂O₃ and ZnO) were all about 0.4 eV too shallow (34 to 71% of their depth). HSE06's gaps of GaN and AlN are 8% too narrow, and the other hybrids' 5 to 16% too wide. Oxides' gaps may be further off.", "relaxation_energies": "Missed. 20 were too large by 0.17 eV on average (53% of the measured mean), as an offset and not a factor, and the other hybrids' were larger still. In GaN about 0.07 eV of that comes from how the measured ones are defined. Changes within a host were good to 28%, and those over 0.1 eV had the right sign in 96% of pairs. Ten phonon energies were 37% too low, largely as they leave out the ions beyond the cell.", "light": "Missed. All 16 energies were too low, by 0.45 eV on average (17%; DD-r²SCAN's missed by 12% and HISS's by 11%) and by up to 1.3 in ZnO, though changes over 0.2 eV within a host all had the right sign. Ten widths in GaN were within 11% on average, but their order was unreliable.", "cross_sections": "Missed badly. 30 of 44 got a value. The 16 that release under three times their relaxation energy were off by a median factor of 10, and by up to 10⁵. The other 14 were off by a median factor of about 6,000, and by up to 10¹⁰ or more, nearly all too low, as were all 7 at attractive centres.", "barriers": "Missed. The cross-sections' own had a value for only 11, which missed by 0.02 eV on average, or as much as their size. Of the 16 classical barriers on the curves, 8 were under 0.1 eV, and the rest were 0.12 to 2.3 eV. So a high barrier or a small cross-section here doesn't show that the real capture is slow."}, "known_error": "A random sample, of 69 levels of 25 defects, was repeated in HSE06 in a cell about twice as large, at one k-point. In gaps over 2 eV the levels moved by 0.3% of the gap on average, the relaxation energies by 1.5% of their mean and the barriers by 5% of theirs. In narrower gaps those were 1.3%, 7% and 27%, the last mostly in a few cases. Cross-sections typically moved under twofold, but at worst by over 10⁵ (in Ge). By the later, fuller set of those repeats, about one in nine distances between the minima, and one in seven Huang–Rhys factors, moved by 10% or more. Searching 26 crossings in all coordinates changed their barriers by about 20% of their mean, and lowered 5 by over 0.1 eV. In a small cell, VASP's HSE06 repeated 172 sums of the two relaxation energies to 0.3% of their mean in the wider gaps, and to 0.5% in the narrower. In one more it ended in another electronic state, and was 55% higher. A barrier that rests on an extended curve is rough. Searching 61 defects again, with three times the random moves, found a lower state at 7 of their 183 stable charges (4%).", "definitions": "Q is the mass-weighted distance along the straight line from the higher charge's minimum (x = 0) to the lower's (x = 1). A charge's relaxation energy is its energy at the other's structure above its own minimum. Its phonon energy is from the cell's curvature along Q about that minimum, and its Huang–Rhys factor counts the phonons in its relaxation. A barrier on the curves is the least classical energy at which the two states meet, with the carrier at its band's edge. Tunnelling or a crossing off the line can make a real activation energy far lower, and a repulsive centre's field adds to it. Marcus's is (released − λ)²/4λ, for the mean relaxation energy λ, where the two are within twofold. A capture is inverted if it releases more than the final charge's relaxation energy. Light's energies are vertical ones, between the level and that band's edge. They're given where they lie in the gap and both charges keep the carrier on the defect, and don't show that it glows. A width is at half height, for a Gaussian. It takes one vibration along the line for all those in the cell, and so is narrower than they would give wherever soft and stiff ones both take part. A cross-section is for direct capture by many phonons alone, into one final structure, and is the coefficient over √(3kT/m), with the density-of-states mass. It leaves out capture through excited or hydrogen-like states, other vibrations, Auger capture and light, so a real one can be far larger. The carrier is taken to be in its band, though many oxides trap holes by themselves. A host's atom between the sites, with an empty site beside it, has sometimes just swung aside by about 1 Å, with its bonds whole. A small v is a vacancy.", "notes_with_values_in_HSE06_unless_they_name_another_method": ["Some of these results are doubtful; see the notes after them."], "band_gap_eV": {"HSE06": 3.77, "DD-r²SCAN": 5.0, "HISS": 5.04, "r²SCAN": 2.5}, "level_above_valence_band_eV": {"HSE06": 0.02, "DD-r²SCAN": 0.46, "HISS": 0.56, "r²SCAN": -0.9}, "distance_between_the_minima_u½Å": {"HSE06": 2.73, "DD-r²SCAN": 2.63, "HISS": 2.73, "r²SCAN": 2.61}, "longest_move_of_an_atom_Å": {"HSE06": 0.29, "DD-r²SCAN": 0.27, "HISS": 0.27, "r²SCAN": 0.27}, "part_of_each_relaxation_energy_from_ions_beyond_the_cell_eV": 0.32, "states": [{"charge": 5, "net_spin_μB": 0, "structure_in_HSE06": "One N lies between the sites, with 2 O at 1.24 to 1.30 Å. A 3-fold site of O is empty, 1.81 Å from the N. Of the host's other atoms, these have drawn apart: Ge–O from 1.88 to 2.45 Å.", "relaxation_is_a_rough_one_from_an_extended_curve_in": "r²SCAN", "relaxation_energy_eV": {"HSE06": 1.55, "DD-r²SCAN": 1.63, "HISS": 1.77, "r²SCAN": 1.13}, "phonon_energy_meV": {"HSE06": 39, "DD-r²SCAN": 41, "HISS": 41, "r²SCAN": 37}, "Huang_Rhys_factor": {"HSE06": 35.0, "DD-r²SCAN": 35.0, "HISS": 39.0, "r²SCAN": 26.0}}, {"charge": 4, "net_spin_μB": 1, "structure_in_HSE06": "One N lies between the sites, with 2 O at 1.34 to 1.36 Å and 1 Ge at 2.18 Å. A 3-fold site of O is empty, 1.70 Å from the N.", "relaxation_energy_eV": {"HSE06": 1.7, "DD-r²SCAN": 1.75, "HISS": 1.8, "r²SCAN": 1.59}, "phonon_energy_meV": {"HSE06": 41, "DD-r²SCAN": 43, "HISS": 43, "r²SCAN": 40}, "Huang_Rhys_factor": {"HSE06": 37.0, "DD-r²SCAN": 37.0, "HISS": 38.0, "r²SCAN": 35.0}}], "electron_capture": {"reaction": "N_O(+5) + e⁻ → N_O(+4)", "centre": "attractive", "energy_released_eV": {"HSE06": 3.75, "DD-r²SCAN": 4.54, "HISS": 4.48, "r²SCAN": 3.4}, "barrier_rests_on_an_extended_curve_in": "HSE06, DD-r²SCAN, HISS and r²SCAN", "Marcus's_barrier_eV": {"HSE06": 0.7, "DD-r²SCAN": 1.19, "HISS": 1.01, "r²SCAN": 0.77}, "emitted_light_eV": {"HSE06": 2.05, "DD-r²SCAN": 2.78, "HISS": 2.68, "r²SCAN": 1.81}, "its_width_at_0_K_eV": {"HSE06": 0.67, "DD-r²SCAN": 0.69, "HISS": 0.69, "r²SCAN": 0.67}, "doubts_on_the_cross_section": "An attractive centre often captures much faster through its hydrogen-like states.", "direct_multiphonon_cross_section_at_300_K_cm²": {"HSE06": 1.2e-20, "DD-r²SCAN": "under 1e-24", "HISS": 1.9e-24, "r²SCAN": 2.6e-19}, "in_HSE06": {"coupling_eV_per_u½Å": 0.017, "coupling_taken_at": "N_O(+4)", "Sommerfeld_factor_at_300_K": 32.0, "coefficient_at_300_K_cm³_per_s": 2.7e-13, "cross_section_cm²": {"150 K": 1.9e-21, "450 K": 1.1e-19}, "its_activation_energy_near_300_K_eV": 0.12}}, "hole_capture": {"reaction": "N_O(+4) + h⁺ → N_O(+5)", "centre": "repulsive", "energy_released_eV": {"HSE06": 0.02, "DD-r²SCAN": 0.46, "HISS": 0.56, "r²SCAN": -0.9}, "Marcus's_barrier_eV": {"HSE06": 0.4, "DD-r²SCAN": 0.22, "HISS": 0.21, "r²SCAN": 0.94}, "absorbed_light_that_frees_the_carrier_eV": {"HSE06": 1.72, "DD-r²SCAN": 2.22, "HISS": 2.36, "r²SCAN": 0.69}, "doubts_on_the_cross_section": "A point charge overstates the repulsion of so heavy or weakly screened a carrier.", "direct_multiphonon_cross_section_at_300_K_cm²": {"HSE06": "under 1e-24", "DD-r²SCAN": "under 1e-24", "HISS": "under 1e-24", "r²SCAN": "under 1e-24"}, "in_HSE06": {"coupling_eV_per_u½Å": 0.021, "coupling_taken_at": "N_O(+5)", "Sommerfeld_factor_at_300_K": 2.8e-09}}, "agreement_between_methods": {"the_level_lies": {"in the gap's lower half": "HSE06, DD-r²SCAN and HISS", "outside the gap": "r²SCAN"}, "the_lower_barrier_on_the_curves_is": {"the hole's": "HSE06, DD-r²SCAN and HISS", "the electron's": "r²SCAN"}, "the_electron's_capture_is": {"inverted": "HSE06, DD-r²SCAN, HISS and r²SCAN"}, "the_hole's_capture_is": {"not inverted": "HSE06, DD-r²SCAN, HISS and r²SCAN"}, "range_of_λ_among_the_hybrids_as_percent_of_its_mean": 10}, "atoms_in_HSE06": {"orbital_that_takes_the_carrier": "By Löwdin's projections at x = 0.5 and one k-point, which can make like atoms differ, it has 49% on N1 (mostly p), 19% on O1 (mostly p), 8% on O2 (mostly p) and 8% on O3 (mostly p), and 1% on the half of the atoms that is furthest from the defect.", "bonds_and_near_distances_that_change_most_Å_from_+5_to_+4": ["Ge3–N1 2.573 → 2.184", "Ge5–O1 2.303 → 2.065", "Ge3–O1 2.449 → 2.324", "Ge4–O5 2.049 → 1.946", "O1–N1 1.244 → 1.338", "Ge6–O6 2.195 → 2.107"], "columns": "atom | place at x = 0, in Å from the defect's middle | move to x = 1, in Å | moments at x = 0 and 1, in μB | Bader charges likewise", "nearest_atoms": ["N1 | 0.80 0.32 0.28 | -0.05 -0.28 0.06 | 0.00 0.53 | 0.57 0.20", "O1 | 1.40 -0.42 1.08 | 0.09 -0.22 0.15 | 0.00 0.20 | -0.69 -0.80", "O2 | 1.63 1.23 -0.12 | -0.07 -0.19 0.02 | 0.00 0.07 | -0.76 -0.82", "Ge1 | -1.77 0.64 -1.87 | -0.01 -0.01 0.00 | 0.00 0.00 | 2.59 2.58", "O3 | -0.34 1.85 1.19 | -0.07 0.09 0.02 | 0.00 0.04 | -1.21 -1.28", "Ge2 | -1.82 0.62 1.33 | 0.03 0.02 0.00 | 0.00 0.01 | 2.59 2.59", "O4 | -2.36 1.25 -0.27 | -0.01 -0.01 0.00 | 0.00 0.00 | -1.28 -1.28", "Ge3 | 0.60 -2.13 -0.48 | 0.02 0.14 0.03 | 0.00 0.02 | 2.55 2.55", "O5 | 1.34 -0.89 -1.65 | 0.10 -0.03 -0.11 | 0.00 0.05 | -1.26 -1.28", "O6 | -0.26 -2.29 1.05 | -0.01 -0.06 0.01 | 0.00 0.00 | -1.26 -1.27", "Ge4 | 2.89 0.43 -1.81 | -0.04 -0.01 0.02 | 0.00 0.01 | 2.60 2.60", "Ge5 | 0.44 -1.74 2.70 | 0.04 0.03 -0.03 | 0.00 0.01 | 2.62 2.63", "Ge6 | -1.72 -3.92 1.14 | 0.03 0.02 0.00 | 0.00 0.00 | 2.62 2.63"]}, "curves_in_HSE06": {"columns": "x | Q in u½Å | the cell's energy in eV above its own minimum, of N_O(+5) | of N_O(+4). Brackets mark a point that the curve leaves out, as one charge's electrons are changing their state there or before it, and a dash one that wasn't obtained.", "points": ["-1.37 | -3.75 | 2.597 | –", "-1.01 | -2.75 | 1.400 | –", "-0.66 | -1.81 | 0.603 | (3.458)", "-0.33 | -0.89 | 0.145 | 2.364", "0.00 | 0.00 | 0.000 | 1.376", "0.25 | 0.68 | 0.082 | 0.790", "0.50 | 1.36 | 0.324 | 0.359", "0.75 | 2.04 | 0.712 | 0.092", "1.00 | 2.73 | 1.223 | 0.000", "1.61 | 4.39 | (2.469) | 0.619", "1.90 | 5.18 | – | 1.420", "2.19 | 5.98 | – | 2.389"]}, "host_crystal": {"primitive_cell_Å": ["0.0000 0.0000 2.8701", "4.4116 0.0000 0.0000", "0.0000 4.4116 0.0000"], "supercell_matrix": [[3, 0, 2], [-3, 2, 0], [-3, 0, 2]], "nearest_image_Å": 12.3, "means_over_directions_in_r²SCAN": {"optical_permittivity": 4.02, "static_permittivity": 13.1, "mean_longitudinal_optical_phonon_meV": 91}, "masses_of_one_band_and_valley_in_HSE06": {"electron": {"density_of_states": 0.27, "harmonic_mean": 0.27}, "hole": {"density_of_states": 1.3, "harmonic_mean": 1.3}}}, "notes_on_the_results": {"notes_with_values_in_HSE06_unless_they_name_another_method": ["This N_O(+5) lies 0.24 eV above the lowest that was found at that charge, and so is metastable. The level between the two charges' lowest states is at 0.26 eV from the valence band's edge.", "In N_O(+5), N has left its site.", "The search for starts, in HSE06 or r²SCAN, met a state well under its own lowest N_O(+5), at this charge or another, in which the host had rearranged further or another defect had formed. That state wasn't taken as a start.", "In N_O(+4), N has left its site.", "The search for starts, in HSE06 or r²SCAN, met a state well under its own lowest N_O(+4), at this charge or another, in which the host had rearranged further or another defect had formed. That state wasn't taken as a start.", "In HSE06, DD-r²SCAN, HISS and r²SCAN the charge correction of N_O(+5) is large or fits poorly, so the level is less sure.", "In r²SCAN the level lies outside the gap, so one of the two charges would give up its carrier to a band."]}, "run_times": ["HSE06 relaxation and search for lower electronic states in our DFT code, 4 runs (144 atoms): 18 to 53 s each on one H100.", "HSE06 in our DFT code: both charges' relaxations, the points of both curves, and the searches for lower electronic states (144 atoms): 144 s on one H100.", "HSE06 relaxation of the perfect supercell, and band edges in the primitive cell, in our DFT code (144 atoms): 15 s on one H100.", "HSE06 electron–phonon couplings with the band edges in our DFT code (144 atoms): 106 s on one H100.", "DD-r²SCAN in our DFT code: both charges' relaxations, the points of both curves, and the searches for lower electronic states (144 atoms): 191 s on one H100.", "DD-r²SCAN relaxation of the perfect supercell, and band edges in the primitive cell, in our DFT code (144 atoms): 16 s on one H100.", "HISS in our DFT code: both charges' relaxations, the points of both curves, and the searches for lower electronic states (144 atoms): 224 s on one H100.", "HISS relaxation of the perfect supercell, and band edges in the primitive cell, in our DFT code (144 atoms): 26 s on one H100.", "r²SCAN in our DFT code: both charges' relaxations, the points of both curves, and the searches for lower electronic states (144 atoms): 558 s on 32 vCPUs (AMD EPYC).", "r²SCAN relaxation of the perfect supercell, and band edges in the primitive cell, in our DFT code (144 atoms): 33 s on 32 vCPUs (Intel Xeon)."]}